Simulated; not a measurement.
{"formula": "K2NdP5O15", "space_group": "Cc", "property": "refractive index and optical absorption", "method": {"name": "r²SCAN by independent particles, moved to HSE06's gap, without excitons, local fields, phonons or spin–orbit coupling", "program": "our DFT code", "known_error": "We have no test with 4f electrons held in the core, and in our tests on 54 other crystals with direct gaps over 1.2 eV, it missed the refractive index measured below the gap by 3% on average."}, "notes": ["The 4f electrons of Nd are held in the core, so every transition from or to them is missing, and the real crystal can absorb light below these onsets.", "The onsets share the error of HSE06's gap. In our tests on 19 crystals other than halides to which it gave over 6 eV, HSE06 missed the measured gap, mostly an edge of absorption, by 0.65 eV on average, and was usually too narrow.", "The remaining notes are on the crystal's structure and ground state.", "Nd is calculated as trivalent, with its 4f electrons held in the core, so their moment and levels are left out. Its PAW file is pslibrary's, regenerated with an added f projector that was set by agreement with VASP.", "The gap in r²SCAN is usually too narrow, but the 4f levels that are left out, above all Pr's and Tb's, can really lie inside a wide gap, and make the real one narrower still."], "structure": {"cell": {"a": 8.426, "b": 11.569, "c": 13.31, "beta": 90.7}, "sites": [["K", "4a", 0, 0.1167, 0], ["K", "4a", 0.1748, 0.1946, 0.3039], ["Nd", "4a", 0.1808, 0.4062, 0.8073], ["P", "4a", 0.0149, 0.1056, 0.7319], ["P", "4a", 0.1051, 0.391, 0.5283], ["P", "4a", 0.3604, 0.1269, 0.7154], ["P", "4a", 0.3673, 0.0764, 0.4989], ["P", "4a", 0.3738, 0.3035, 0.0487], ["O", "4a", 0.0168, 0.2276, 0.7676], ["O", "4a", 0.0333, 0.2645, 0.5205], ["O", "4a", 0.1801, 0.4154, 0.4295], ["O", "4a", 0.1942, 0.0584, 0.7239], ["O", "4a", 0.2052, 0.401, 0.6212], ["O", "4a", 0.2042, 0.0495, 0.465], ["O", "4a", 0.2585, 0.2329, 0.1048], ["O", "4a", 0.3239, 0.3648, 0.9557], ["O", "4a", 0.3567, 0.2398, 0.769], ["O", "4a", 0.3679, 0.1571, 0.5982], ["O", "4a", 0.4283, 0.484, 0.2902], ["O", "4a", 0.4467, 0.0372, 0.0424], ["O", "4a", 0.4516, 0.4031, 0.1192], ["O", "4a", 0.474, 0.1368, 0.4271], ["O", "4a", 0.4855, 0.0427, 0.745]], "relaxed_in": "r²SCAN", "starting_structure": "a calculated one from the Materials Project"}, "values": {"refractive_index_at_long_wavelengths": 1.58, "electronic_permittivity": 2.5, "refractive_index_at_589_nm": 1.59, "birefringence_at_long_wavelengths": 0.006, "birefringence_at_589_nm": 0.007, "abbe_number": 78, "onset_of_direct_absorption_at_1_per_μm_eV": 7.72, "onset_above_band_gap_eV": 0.5, "onset_of_direct_absorption_at_10_per_μm_eV": 8.69, "direct_absorption_at_589_nm_per_μm": 0, "efficiency_of_an_ideal_solar_cell_0.5_μm_thick_by_direct_absorption_percent": 0.0}, "ground_state": {"method": "r²SCAN", "program": "our DFT code", "energy_above_hull_meV_per_atom": 5, "magnetic_order_without_4f_moments": "none"}, "notes_on_the_results": {"notes": ["Every transition is moved up by 1.16 eV, which makes the least direct gap 7.28 eV, as in HSE06. The band gap in HSE06 is 7.22 eV, and without phonons nothing is absorbed between the two.", "The transition across r²SCAN's least direct gap, at Γ, is weak: its Kane energy 2|p|²/m is 0.07 eV, as a mean over polarisations. That is summed over the 2 transitions within about 0.03 eV of the lowest. The first transition at that point whose mean Kane energy is 1 eV or more lies 1.26 eV higher.", "Direct absorption that is under 1 per μm, but can still matter in a thick piece, begins at the least direct gap of 7.28 eV.", "Some polarisation reaches 1 per μm at 7.70 eV, and at 7.84 eV all of them do, a spread of 0.15 eV. The first polarisation lies at 11° from c and the last along b, 90° apart.", "Up to 14 eV, the mean ε₂, smoothed by 0.1 eV, has a peak of 2.9 at 11.9 eV."]}, "run_times": {"this_property": ["Our DFT code, HSE06 single point with band energies (46 atoms, 12 k-points, bands at 3 k-points): 4.2 min on 32 vCPUs (AMD EPYC).", "Our DFT code, r²SCAN single point with independent-particle optics (46 atoms, 30 k-points, 302 bands, k·p interpolation between the k-points): 88 s on 16 vCPUs (AMD EPYC).", "Our DFT code, r²SCAN single point with independent-particle optics (46 atoms, 30 k-points, 1 k-point for the optics, 105 empty bands): 54 s on 16 vCPUs (AMD EPYC).", "Together these used 2.9 vCPU-hours."]}}